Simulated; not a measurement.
{"formula": "FrCoBr3", "space_group": "P6_3/mmc", "property": "band gap", "method": {"name": "HSE06, without phonons or spin–orbit coupling, but for the values that name the coupling", "program": "dft", "known_error": "In our tests on 44 magnetic insulators of 3d metals, HSE06 missed the measured gap, mostly an edge of absorption, by 0.7 eV on average, and was usually too wide."}, "notes": ["Whether the gap is direct is judged in the zone of the magnetic cell, which is twice as large as the crystal's primitive cell and folds its bands.", "Excitations within a partly filled d shell can absorb light far below this gap.", "That is with the moments along c, and is only an estimate, since a magnet's band edges may be other states in the two methods.", "The remaining notes are on the crystal's structure and ground state.", "Nearly all the compounds of Fr from which the hull is built are copies of like elements' compounds, so a missing competing phase is likelier than usual.", "r²SCAN+U+rVV10 can choose the wrong magnetic order, or give one to a crystal that really has none."], "structure": {"cell": {"a": 7.593, "c": 6.286}, "sites": [["Fr", "2c", "1/3", "2/3", 0.25], ["Co", "2a", 0, 0, 0], ["Br", "6h", 0.8415, 0.683, 0.25]], "relaxed_in": "r²SCAN+U+rVV10 (U = 2.3 eV on Co)", "starting_structure": "a guess, made by putting other elements into another crystal's structure, with its cell estimated from like compounds, by learned potentials and a fit to DFT's volumes"}, "values": {"band_gap_eV": 3.83, "gap_type": "indirect, but nearly direct", "least_direct_gap_eV": 3.85, "band_gap_with_spin_orbit_eV": 3.72, "sizes_of_the_largest_moments_within_atomic_spheres_μB": {"Co": 2.68}}, "ground_state": {"method": "r²SCAN+U+rVV10", "program": "dft", "energy_above_hull_meV_per_atom": 0, "band_gap_eV": 2.66, "band_gap_with_spin_orbit_eV": 2.54, "magnetic_order": "antiferromagnetic"}, "notes_on_the_results": {"notes": ["The gap with spin–orbit coupling is HSE06's, less the 0.11 eV that the coupling takes from the gap in r²SCAN+U+rVV10 on this structure."]}, "run_times": {"this_property": ["HSE06 single point with band energies (20 atoms, 8 k-points, bands at 1 k-point, spin-polarised): 38 s on 32 vCPUs (Intel Xeon)."]}}